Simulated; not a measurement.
{"reaction": "Si(OEt)4 → Si(OH)(OEt)3 + C2H4", "what": "Loss of an alkene from OEt in tetraethoxysilane (TEOS), in the gas", "ligands": {"OEt": "ethoxo", "OH": "hydroxo"}, "about": "Each species is calculated as one uncharged molecule in vacuum, in its lowest form found, whatever its form in a real solid, liquid or vapour. Molecules are chosen to fill series, and some have never been made.", "series": ["Loss of an alkene from OEt in M(OEt)4, in the gas", "Loss of an alkene from X in SiX4, in the gas", "Loss of an alkene from OEt in Si(OEt)Z3, in the gas"], "method": {"program": "The DFT code, in Gaussian basis sets, with all electrons and scalar relativity (X2C).", "structures": "Shapes, conformers and spins were searched with the learned potential OrbMol-v2. The lowest few of each spin were then relaxed in PBE0-D3(BJ), which also gave the harmonic vibrations. That used x2c-TZVPPall on C and H, and the energies' basis on other atoms.", "energies": "Single points on those structures, each with a search for lower electronic states, in x2c-TZVPPall (quadruple zeta from K on) with added diffuse functions, and with no counterpoise correction. Open shells are unrestricted, and so is a singlet where that lowers it. Each species has the spin that is lowest in ωB97M-V, which is the main method. ωB97M(2) is a double hybrid.", "CCSD(T)": "On restricted Hartree–Fock orbitals, in x2c-TZVPPall, plus MP2's change on going to x2c-QZVPPall with added diffuse functions. Hf to Hg instead have cc-pwCVTZ-PP and cc-pwCVQZ-PP, with core potentials. The valence is correlated, with any shells just under it, and the rest is frozen. It isn't extrapolated to a complete basis.", "thermal_terms": "An ideal gas at 1 bar, of rigid rotors with PBE0-D3(BJ)'s unscaled harmonic vibrations. The entropy of modes under about 100 cm⁻¹ is damped by Grimme's formula. Only one conformer counts, so entropies and free energies of floppy molecules are rough. All the methods share these terms, and the spin–orbit shift.", "charges_and_bond_orders": "Intrinsic charges and spin populations come from the DFT code's own form of intrinsic atomic orbitals, and bond orders are Wiberg–Mayer indices in similar orbitals.", "spin_orbit_coupling": "Only degenerate radicals' first-order lowering is counted, from their PBE0 orbitals, or for a free atom from the DFT code's built-in PBE atom."}, "check_against_measurements": "This kind of step is unchecked, as the check had no such case. On 16 measured enthalpies of reductive elimination (of H2, CH4, SiH4 or a halogen, mostly from groups 13 and 14), ωB97M-V is off by a mean of 11 kJ/mol (3.7%), and passes the marks that were set beforehand.", "check_of_the_search": "Of 139 random reactions that were searched again, with 2.5 times the effort and other random starts, 0 of 263 species and 2 of 32 saddles came out over 4 kJ/mol lower. The largest fall in a barrier was 41 kJ/mol (13%). The reaction enthalpies moved by a mean of 0.1 kJ/mol (0.04%). That leaves out 1 whose repeat hadn't ended.", "products_less_reactants": {"enthalpy_at_298_K_kJ_per_mol": {"ωB97M-V": 58.5, "PBE0-D3(BJ)": 69.8, "r²SCAN-D4": 63.0, "ωB97M(2)": 58.6, "CCSD(T)": 52.7}, "agreement": "The 5 values agree on its sign. They span 17 kJ/mol, or 29% of ωB97M-V's.", "its_parts_kJ_per_mol": {"ωB97M-V electronic energy": 71.0, "spin–orbit shift": 0.0, "PBE0-D3(BJ) zero-point energy": -15.8, "heating to 298 K": 3.3}, "PBE0-D3(BJ)_entropy_at_298_K_J_per_mol_K": 179, "ωB97M-V_Gibbs_energy_at_1_bar_kJ_per_mol": {"298 K": 5, "500 K": -33, "700 K": -72}, "D3(BJ)_dispersion's_part_of_PBE0's_value_kJ_per_mol": 12.5}, "barrier": {"path": "One step, in the reactant's spin, in which a hydrogen moves from the alkyl group's second carbon to the ligand's donor atom, whose bond to that group breaks. No other mechanism was searched, and one may be faster.", "search": "It's the lowest found in 48 tries with the learned potential OrbMol-v2, refined in PBE0-D3(BJ). Only the potential's own saddle, which lies close by, was followed downhill to both sides.", "check_against_measurements": "This kind of step is unchecked, as the check had no such case. A check on 9 measured activation energies (of β-hydride elimination from alkyls of B, Al and Ga, and of the decay of SiH4, Si2H6 and GeH4) missed its marks, as only 5 gave a saddle in PBE0. With ωB97M-V added for such saddles, 9 of the same cases give one, and ωB97M-V is off by a mean of 10 kJ/mol (6.3%), and most on Si2H6, whose saddle lies under its products. Its changes between like molecules are 83% off, and too few are clear for a verdict.", "from_the_separate_reactants_to_the_saddle_without_tunnelling": {"enthalpy_at_298_K_kJ_per_mol": {"ωB97M-V": 261.1, "PBE0-D3(BJ)": 257.9, "r²SCAN-D4": 242.7, "ωB97M(2)": 261.8, "CCSD(T)": 265.6}, "agreement": "The 5 values agree on its sign. They span 23 kJ/mol, or 9% of ωB97M-V's.", "its_parts_kJ_per_mol": {"ωB97M-V electronic energy": 282.6, "spin–orbit shift": 0.0, "PBE0-D3(BJ) zero-point energy": -22.0, "heating to 298 K": 0.6}, "PBE0-D3(BJ)_entropy_at_298_K_J_per_mol_K": 18, "ωB97M-V_Gibbs_energy_at_1_bar_kJ_per_mol": {"298 K": 256, "500 K": 252, "700 K": 248}, "D3(BJ)_dispersion's_part_of_PBE0's_value_kJ_per_mol": 1.7}, "saddle_in_PBE0-D3(BJ)": {"imaginary_wavenumber_cm⁻¹": 1758, "breaking": [{"bond": "C–H", "length_Å": 1.312, "order": 0.45}, {"bond": "O–C", "length_Å": 2.017, "order": 0.36}], "forming": [{"bond": "O–H", "length_Å": 1.37, "order": 0.28}], "moving_hydrogen's_intrinsic_charge_e": 0.35, "centre's_intrinsic_charge_e": 1.77, "atoms_Å": "Si 0.000 0.000 0.000; C -2.750 -2.573 -0.107; C -2.889 -1.234 -0.476; O -0.916 -1.030 -0.843; H -2.788 -2.829 0.945; H -1.536 -2.161 -0.381; H -3.022 -3.346 -0.815; H -2.903 -0.445 0.265; H -3.151 -0.953 -1.487; C -0.263 0.966 3.419; C -0.522 1.612 2.078; O -0.984 0.661 1.135; H 0.062 1.714 4.146; H -1.170 0.491 3.797; H 0.514 0.206 3.328; H -1.292 2.384 2.167; H 0.386 2.103 1.711; C 2.390 -2.325 -0.568; C 2.486 -1.032 0.210; O 1.251 -0.674 0.800; H 2.044 -3.136 0.076; H 1.688 -2.228 -1.398; H 3.367 -2.598 -0.973; H 3.205 -1.134 1.027; H 2.835 -0.222 -0.438; C -0.911 2.851 -1.650; C 0.022 1.734 -2.064; O 0.672 1.150 -0.955; H -0.369 3.618 -1.095; H -1.362 3.316 -2.530; H -1.713 2.473 -1.012; H -0.526 0.966 -2.621; H 0.803 2.122 -2.723"}}, "rates": {"method": "Transition-state theory for this one path, with no tunnelling or recrossing. It's capped where the step or its reverse would outrun the collisions of hard spheres 5 Å across. It's the forward rate alone, in the high-pressure limit, so a small molecule at a reactor's pressure can be far slower, and a surface far faster. The rates aren't checked against measurements, and an error of 10 kJ/mol changes one 8-fold at 300 °C. The methods share their entropies, whose error can be tenfold too, and isn't in the spread.", "200 °C": {"log10_of_the_rate_per_s": {"ωB97M-V": -14.9, "PBE0-D3(BJ)": -14.6, "r²SCAN-D4": -12.9, "ωB97M(2)": -15.0, "CCSD(T)": -15.4}, "spread_across_methods_in_powers_of_ten": 2.5, "in_ωB97M-V": {"set_by": "the saddle", "ΔH_kJ_per_mol": 262, "log10_of_the_prefactor_of_exp(−ΔH/RT)_per_s": 14.0}}, "300 °C": {"log10_of_the_rate_per_s": {"ωB97M-V": -9.8, "PBE0-D3(BJ)": -9.5, "r²SCAN-D4": -8.1, "ωB97M(2)": -9.8, "CCSD(T)": -10.2}, "spread_across_methods_in_powers_of_ten": 2.1, "in_ωB97M-V": {"set_by": "the saddle", "ΔH_kJ_per_mol": 262, "log10_of_the_prefactor_of_exp(−ΔH/RT)_per_s": 14.1}}, "400 °C": {"log10_of_the_rate_per_s": {"ωB97M-V": -6.2, "PBE0-D3(BJ)": -5.9, "r²SCAN-D4": -4.7, "ωB97M(2)": -6.2, "CCSD(T)": -6.5}, "spread_across_methods_in_powers_of_ten": 1.8, "in_ωB97M-V": {"set_by": "the saddle", "ΔH_kJ_per_mol": 263, "log10_of_the_prefactor_of_exp(−ΔH/RT)_per_s": 14.2}}}, "species": [{"species": "Si(OEt)4", "name": "tetraethoxysilane (TEOS)", "formula": "C8H20O4Si", "spin": "singlet", "starts_relaxed": {"by the learned potential": 56, "by DFT, until clearly higher": 2}, "in_PBE0-D3(BJ)": {"bonds_to_the_centre": [{"ligand": "OEt", "count": 4, "distances_Å": {"Si–O": 1.626}, "bond_order": 0.77, "relaxed_force_constant_N_per_m": 489, "ligand's_intrinsic_charge_e": -0.45}], "angles_degrees": {"O–Si–O": [106, 116]}, "centre's_charge_e": {"intrinsic": 1.79, "Bader": 3.27}, "dipole_moment_D": 0.0, "highest_filled_level_eV": -7.91, "orbital_gap_eV": 7.79, "zero_point_energy_kJ_per_mol": 752.5, "entropy_at_298_K_J_per_mol_K": 553, "strongest_harmonic_infrared_bands_[cm⁻¹,km/mol]": [[1110, 154], [1158, 882], [1197, 378], [3045, 242], [3130, 239]], "atoms_Å": "Si 0.000 0.000 0.000; C -1.758 -2.895 0.261; C -2.169 -1.579 -0.359; O -1.061 -0.865 -0.877; H -1.094 -2.735 1.112; H -1.236 -3.518 -0.467; H -2.639 -3.437 0.611; H -2.694 -0.959 0.374; H -2.849 -1.749 -1.197; C 0.301 2.648 2.104; C -0.336 1.300 2.350; O -0.865 0.736 1.164; H 0.659 3.073 3.044; H 1.149 2.560 1.422; H -0.419 3.341 1.665; H 0.389 0.610 2.792; H -1.172 1.396 3.048; C 2.075 -2.613 -0.633; C 2.338 -1.355 0.162; O 1.159 -0.848 0.762; H 1.633 -3.384 0.000; H 1.391 -2.417 -1.460; H 3.010 -3.000 -1.045; H 3.038 -1.558 0.975; H 2.783 -0.586 -0.477; C -0.607 2.862 -1.730; C 0.167 1.634 -2.152; O 0.766 0.978 -1.049; H 0.041 3.563 -1.201; H -1.019 3.367 -2.607; H -1.433 2.595 -1.069; H -0.486 0.935 -2.683; H 0.980 1.910 -2.828"}}, {"species": "Si(OH)(OEt)3", "name": "triethoxy(hydroxy)silane", "formula": "C6H16O4Si", "spin": "singlet", "starts_relaxed": {"by the learned potential": 48, "by DFT, until clearly higher": 3}, "in_PBE0-D3(BJ)": {"bonds_to_the_centre": [{"ligand": "OH", "count": 1, "distances_Å": {"Si–O": 1.635}, "bond_order": 0.78, "relaxed_force_constant_N_per_m": 484, "ligand's_intrinsic_charge_e": -0.46}, {"ligand": "OEt", "count": 3, "distances_Å": {"Si–O": 1.625}, "bond_order": 0.77, "relaxed_force_constant_N_per_m": 491, "ligand's_intrinsic_charge_e": -0.45}], "angles_degrees": {"O–Si–O": [106, 116]}, "centre's_charge_e": {"intrinsic": 1.81, "Bader": 3.27}, "dipole_moment_D": 0.34, "highest_filled_level_eV": -7.97, "orbital_gap_eV": 7.79, "zero_point_energy_kJ_per_mol": 602.6, "entropy_at_298_K_J_per_mol_K": 514, "strongest_harmonic_infrared_bands_[cm⁻¹,km/mol]": [[876, 171], [974, 168], [1157, 627], [1197, 249], [3046, 176]], "atoms_Å": "Si 0.000 0.000 0.000; O -0.737 1.399 -0.415; H -1.578 1.315 -0.861; C -0.073 0.630 3.363; C 0.757 1.268 2.273; O 1.019 0.367 1.211; H 0.424 -0.259 3.755; H -0.219 1.335 4.185; H -1.054 0.336 2.986; H 0.257 2.160 1.884; H 1.728 1.577 2.666; C -0.387 -2.905 1.703; C -1.042 -2.461 0.415; O -1.190 -1.052 0.349; H -0.960 -2.562 2.566; H 0.625 -2.505 1.784; H -0.328 -3.995 1.738; H -2.047 -2.881 0.335; H -0.465 -2.809 -0.447; C 2.171 0.912 -2.466; C 2.202 -0.288 -1.548; O 0.900 -0.692 -1.160; H 1.738 1.778 -1.963; H 1.574 0.700 -3.355; H 3.183 1.170 -2.784; H 2.654 -1.143 -2.055; H 2.800 -0.074 -0.657"}}, {"species": "C2H4", "name": "ethylene", "formula": "C2H4", "smiles": "C=C", "spin": "singlet"}], "run_times": ["search over shapes, conformers and spins, with the learned potential OrbMol-v2, 3 runs (6 to 33 atoms): 14 to 231 s each on 4 vCPUs (AMD EPYC, Intel Xeon).", "PBE0-D3(BJ) relaxations and vibrations, in the DFT code, 2 runs (27 to 33 atoms): 88 to 114 s each on 16 vCPUs (AMD EPYC).", "single points in four functionals, with PBE0's charges and bond orders, in the DFT code, 3 runs (27 to 33 atoms): 72 to 96 s each on 16 vCPUs (AMD EPYC).", "PBE0-D3(BJ) relaxations and vibrations, in the DFT code (6 atoms): 10 s on 4 vCPUs (AMD EPYC).", "single points in four functionals, with PBE0's charges and bond orders, in the DFT code (6 atoms): 17 s on 4 vCPUs (AMD EPYC).", "CCSD(T) in a triple-zeta basis, and MP2 in a quadruple-zeta one, in the DFT code (33 atoms): 48 s on one H200.", "CCSD(T) in a triple-zeta basis, and MP2 in a quadruple-zeta one, in the DFT code, 2 runs (27 to 33 atoms): 35 to 47 s each on one H100.", "CCSD(T) in a triple-zeta basis, and MP2 in a quadruple-zeta one, in the DFT code (6 atoms): 5 s on 4 vCPUs (AMD EPYC).", "search for the saddle point, with the learned potential OrbMol-v2 (33 atoms): 876 s on 4 vCPUs (AMD EPYC).", "PBE0-D3(BJ) saddle search and vibrations, in the DFT code (33 atoms): 99 s on 16 vCPUs (AMD EPYC)."]}